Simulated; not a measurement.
{"formula": "BaDy2CuO5", "space_group": "Pnma", "property": "a calculation that gave no result", "of": "the electronic and static permittivities, Born charges and optical vibrations at Γ", "method": {"name": "the dielectric response, starting from the crystal as relaxed in r²SCAN+rVV10", "program": "our DFT code", "in_general": "Perturbation theory gives the electronic permittivity and, except in most magnets, the Born charges. Where it can't take the ground state's functional, another stands in. Harmonic vibrations give the ions' part. Against measurements, r²SCAN's electronic permittivity was typically 5% off (HSE06's 2%), at worst 31% high or 66% low, and the top frequency 3%. Across 120 crystals, r²SCAN's static permittivity was typically 4% off below 20, and 21% above. Our DFT code gives the electrons' response and force constants. A repeat uses VASP. Our own scripts take slopes where runs give only forces or Berry phases, impose symmetry and sum rules, find the modes, and apply Gonze and Lee's formulas.", "caveats": ["Our PAW files hold the 4f electrons of Dy in the core, as those of a trivalent ion, so its 4f moments and levels are left out unless a method treats that shell by name."]}, "notes": ["Its times may leave out other runs that it had begun."], "structure": {"cell": {"a": 12.107, "b": 5.637, "c": 7.097}, "sites": [["Ba", "4c", 0.095, 0.25, 0.0694], ["Dy", "4c", 0.2116, 0.25, 0.6157], ["Dy", "4c", 0.4255, 0.25, 0.8974], ["Cu", "4c", 0.3394, 0.25, 0.2849], ["O", "4c", 0.3995, 0.25, 0.5806], ["O", "8d", 0.0669, 0.5071, 0.6662], ["O", "8d", 0.2274, 0.0047, 0.3556]], "relaxed_in": "r²SCAN+rVV10", "starting_structure": "a measured one from the Crystallography Open Database"}, "notes_on_the_results": {"notes": ["It was stopped before it finished."]}, "run_times": {"this_calculation": ["Our DFT code, r²SCAN+rVV10 finite-difference Γ-point phonons with their ground state, unfinished (72 atoms, 16 k-points, spin-polarised): 8.2 h on 16 vCPUs (Intel Xeon)."]}}